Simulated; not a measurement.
{"formula": "KHS3", "space_group": "P2_1", "property": "electric field gradients and quadrupole couplings", "method": {"name": "r²SCAN", "program": "dft", "known_error": "In our tests on 74 crystals, 83 quadrupole couplings of various elements lay typically 10% from the measured ones, and within 25% four times in five, though small ones can be far off."}, "notes": ["The gradients are for atoms at rest. Vzz is the tensor's principal value of largest size. A coupling is the size of eQVzz/h, for the isotope's tabulated quadrupole moment Q (Stone, IAEA, INDC(NDS)-0833, 2021). A site's number counts its element's sites in the structure's order.", "Our tests had no ²H.", "The remaining notes are on the crystal's structure and ground state.", "The gap in r²SCAN is typically 20 to 30% too narrow, by our tests."], "caution": "Some of these results are doubtful; see the notes after them.", "values": {"sites": {"K": {"Vzz_1e21_V_per_m2": 1.45, "asymmetry": 0.69, "Vzz_axis": "at 71° to its shortest bond (to S)", "isotope": "39K", "quadrupole_coupling_size_MHz": 2.11, "highest_NQR_line_MHz": 1.14}, "H": {"Vzz_1e21_V_per_m2": 1.14, "asymmetry": 0.19, "isotope": "2H", "quadrupole_coupling_size_MHz": 0.079, "highest_NQR_line_MHz": 0.063}, "S1": {"Vzz_1e21_V_per_m2": 26.7, "asymmetry": 0.08, "isotope": "33S", "quadrupole_coupling_size_MHz": 44.8, "highest_NQR_line_MHz": 22.4}, "S2": {"Vzz_1e21_V_per_m2": -29.1, "asymmetry": 0.54, "isotope": "33S", "quadrupole_coupling_size_MHz": 48.8, "highest_NQR_line_MHz": 25.5}, "S3": {"Vzz_1e21_V_per_m2": 21.6, "asymmetry": 0.92, "isotope": "33S", "quadrupole_coupling_size_MHz": 36.3, "highest_NQR_line_MHz": 20.5}}}, "structure": {"cell": {"a": 5.098, "b": 7.624, "c": 6.24, "beta": 107.76}, "sites": [["K", "2a", 0.0319, 0, 0.3019], ["H", "2a", 0.2634, 0.089, 0.8735], ["S", "2a", 0.0777, 0.4175, 0.2179], ["S", "2a", 0.3667, 0.6099, 0.3468], ["S", "2a", 0.4826, 0.2092, 0.9036]], "relaxed_in": "r²SCAN", "starting_structure": "a calculated one from the Alexandria database"}, "ground_state": {"method": "r²SCAN", "program": "dft", "energy_above_hull_meV_per_atom": 28, "magnetic_order": "none"}, "notes_on_the_results": {"notes": ["Where the asymmetry is near 1, Vzz's sign and axis say little."]}, "run_times": {"this_property": ["r²SCAN single point with electric field gradients (10 atoms, 160 k-points): 23 s on 4 vCPUs (Intel Xeon)."]}}